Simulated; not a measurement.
{"formula": "Tl3MnSb2Te6", "space_group": "C2/m", "property": "relaxed structure and formation energy", "method": {"name": "r²SCAN+rVV10", "program": "our DFT code"}, "notes": ["A learned potential took the relaxation's first steps, and DFT finished it. No distortion of lower symmetry was looked for, except any that an order of spins or orbitals brings, so the crystal may be unstable against one.", "The values with spin–orbit coupling rest on a further run, with no atom moved and the spins started along c. All the others leave it out. In our tests on six compounds, our DFT code and VASP differed by 0.01 eV per atom on average in the coupling's effect on the formation energy.", "The hull is built from a list of measured and predicted phases of these elements, in the same method. Most of those were relaxed by a learned potential and then loosely by DFT, which in a few left the potential's cell as it was.", "In our tests the cohesive energies of 22 transition metals missed by 0.4 eV per atom on average, and a compound carries its elements' errors in proportion.", "Without spin–orbit coupling, which lowers free atoms of Tl, Pb, Bi and Po, the cohesive energy is too high.", "The states at the Fermi level are averaged over about 0.1 eV.", "A label such as Tl1 counts that element's sites, in the structure's order.", "Our list of phases has no other structure of this formula, so none was compared.", "r²SCAN+rVV10 can give a metal moments that are too large, or that the real one lacks, and can choose the wrong order."], "structure": {"cell": {"a": 7.522, "b": 13.057, "c": 8.074, "beta": 108.14}, "sites": [["Tl", "2a", 0, 0, 0], ["Tl", "4g", 0, 0.3244, 0], ["Mn", "2d", 0, 0.5, 0.5], ["Sb", "4h", 0, 0.1647, 0.5], ["Te", "4i", 0.2568, 0, 0.7179], ["Te", "8j", 0.2286, 0.3421, 0.7142]], "relaxed_in": "r²SCAN+rVV10", "before_relaxation": {"source": "a calculated one from the Alexandria database", "space_group": "C2/m", "cell": {"a": 7.574, "b": 13.101, "c": 8.266, "beta": 107.72}, "sites": [["Tl", "2a", 0, 0, 0], ["Tl", "4g", 0, 0.3222, 0], ["Mn", "2d", 0, 0.5, 0.5], ["Sb", "4h", 0, 0.1646, 0.5], ["Te", "4i", 0.2616, 0, 0.7123], ["Te", "8j", 0.2222, 0.3456, 0.7059]]}}, "values": {"formation_energy_eV_per_atom": -0.297, "energy_above_hull_meV_per_atom": 10, "cohesive_energy_eV_per_atom": 2.89, "band_gap_eV": 0.0, "states_at_fermi_level_per_eV_per_atom": 0.33, "unenhanced_sommerfeld_coefficient_mJ_per_K2_per_mol_of_atoms": 0.78, "density_g_per_cm3": 7.39, "volume_Å3_per_atom": 31.4, "magnetic_order": "ferromagnetic", "kind_of_order_is_decided_in_this_method": true, "net_moment_μB_per_formula_unit": 4.19, "formation_energy_with_spin_orbit_eV_per_atom": -0.269, "band_gap_with_spin_orbit_eV": 0.0, "states_at_fermi_level_with_spin_orbit_per_eV_per_atom": 0.34, "dimensions_of_bonding": 3, "is_polar": false, "nearest_neighbours_Å": {"Mn–Te": 2.89, "Sb–Te": 3.06, "Tl–Te": 3.29}, "neighbours": {"Tl1": "6 Te (4 at 3.29 and 2 at 3.41 Å) [TlTe₆ octahedron, angles 78 to 102°]", "Tl2": "6 Te (2 at 3.29, 2 at 3.35 and 2 at 3.36 Å) [TlTe₆ octahedron, angles 77 to 101°]", "Mn": "6 Te (4 at 2.89 and 2 at 2.91 Å) [MnTe₆ octahedron]", "Sb": "6 Te (4 at 3.06 and 2 at 3.08 Å) [SbTe₆ octahedron, angles 82 to 94°]", "Te1": "1 Mn at 2.91 Å, 2 Sb at 3.06 Å and 3 Tl (2 at 3.35 and 1 at 3.41 Å)", "Te2": "1 Mn at 2.89 Å, 2 Sb at 3.06 and 3.08 Å and 3 Tl (2 at 3.29 and 1 at 3.36 Å)"}, "lowest_mixture_of_other_formulas": [{"formula": "TlSbTe2", "space_group": "R-3m", "share_of_atoms": 0.667, "formation_energy_eV_per_atom": -0.243, "structure_is_from": "the Materials Project"}, {"formula": "TlMnTe2", "space_group": "R-3m", "share_of_atoms": 0.333, "formation_energy_eV_per_atom": -0.436, "structure_is_from": "Alexandria"}], "energy_above_that_mixture_meV_per_atom": 10}, "notes_on_the_results": {"notes": ["Through its 6 Te, each Tl shares edges with 6 Tl, 2 Mn and 4 Sb, and corners with 2 Mn and 4 Sb. Through its 6 Te, Mn shares edges with 6 Tl and 6 Sb, and corners with 6 Tl. Through its 6 Te, Sb shares edges with 6 Tl, 3 Mn and 3 Sb, and corners with 6 Tl.", "The formation energy is relative to hcp Tl, antiferromagnetic δ-Mn (lower in r²SCAN+rVV10 than its usual form), rhombohedral Sb and trigonal Te.", "Its Fermi level lies about 0.6 eV below a gap of about 0.4 eV, with 1 hole between them for every 12 atoms."], "on_the_method": {"known_error": "On compounds with a large volume per atom in our tests, it missed measured formation enthalpies by 0.06 eV per atom and volumes by 1.7% on average. Its competing phases and elements may have used any of our builds. Put on one zero, their energies agreed within 0.13 meV per atom in nine of ten, but about one magnetic run in fifty ended in another state."}}, "run_times": {"relaxation_and_ground_state": ["The learned potential PET-OMat, first guess at the structure, which DFT may not use (12 atoms): 8 s on 4 vCPUs (AMD EPYC).", "Our DFT code, r²SCAN+rVV10 single point (12 atoms, 3×3×3 k-mesh, spin-polarised): 22 s on 4 vCPUs (Intel Xeon).", "Our DFT code, r²SCAN+rVV10 single point, 10 runs (spin-polarised, light settings): from 17 s (12 atoms, 160 k-points) to 72 s (24 atoms, 90 k-points) on 16 vCPUs (Intel Xeon), summing to 6.0 min.", "Our DFT code, r²SCAN+rVV10 relaxation, 4 runs (spin-polarised): from 47 s (12 atoms, 5×5×5 k-mesh, 7 steps) to 2.9 min (24 atoms, 60 k-points, 5 steps) on 16 vCPUs (Intel Xeon), summing to 7.4 min.", "Our DFT code, r²SCAN+rVV10 single point with band energies (12 atoms, 240 k-points, bands at 193 k-points, spin-polarised): 66 s on 16 vCPUs (Intel Xeon).", "Our DFT code, r²SCAN+rVV10 single point with density of states (12 atoms, 4×4×4 k-mesh, 8×8×8 k-mesh for the density of states, spin-polarised): 32 s on 16 vCPUs (Intel Xeon).", "Our DFT code, r²SCAN+rVV10+SOC single point with density of states (12 atoms, 4×4×4 k-mesh, 8×8×8 k-mesh for the density of states): 2.0 min on 16 vCPUs (Intel Xeon).", "Together these used 4.6 vCPU-hours."]}}